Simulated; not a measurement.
{"formula": "HfZn2Ge2", "space_group": "Cmcm", "property": "electric field gradients and quadrupole couplings", "method": {"name": "r²SCAN", "program": "dft", "known_error": "In our tests on 74 crystals, 83 quadrupole couplings of various elements lay typically 10% from the measured ones, and within 25% four times in five, though small ones can be far off."}, "notes": ["The gradients are for atoms at rest. Vzz is the tensor's principal value of largest size. A coupling is the size of eQVzz/h, for the isotope's tabulated quadrupole moment Q (Stone, IAEA, INDC(NDS)-0833, 2021). A site's number counts its element's sites in the structure's order.", "Spin–orbit coupling is left out, which can move the gradients at and beside Hf. In our tests it moved some heavy elements' by next to nothing, and Bi's in Bi₂Se₃ by over half."], "caution": "Some of these results are doubtful; see the notes after them.", "values": {"sites": {"Hf": {"Vzz_1e21_V_per_m2": 2.03, "asymmetry": 0.05, "isotope": "177Hf", "quadrupole_coupling_size_MHz": 165, "highest_NQR_line_MHz": 35.4}, "Zn1": {"Vzz_1e21_V_per_m2": 0.61, "asymmetry": 0.98, "isotope": "67Zn", "quadrupole_coupling_size_MHz": 1.81, "highest_NQR_line_MHz": 0.479}, "Zn2": {"Vzz_1e21_V_per_m2": 0.73, "asymmetry": 0.25, "Vzz_axis": "along c", "isotope": "67Zn", "quadrupole_coupling_size_MHz": 2.14, "highest_NQR_line_MHz": 0.635}, "Ge1": {"Vzz_1e21_V_per_m2": 13.2, "asymmetry": 0.0, "isotope": "73Ge", "quadrupole_coupling_size_MHz": 62.5, "highest_NQR_line_MHz": 10.4}, "Ge2": {"Vzz_1e21_V_per_m2": -12.1, "asymmetry": 0.0, "isotope": "73Ge", "quadrupole_coupling_size_MHz": 57.1, "highest_NQR_line_MHz": 9.52}}}, "structure": {"cell": {"a": 3.787, "b": 22.762, "c": 3.785}, "sites": [["Hf", "4c", 0, 0.1557, 0.25], ["Zn", "4c", 0, 0.5432, 0.25], ["Zn", "4c", 0, 0.9579, 0.25], ["Ge", "4c", 0, 0.3766, 0.25], ["Ge", "4c", 0, 0.7501, 0.25]], "relaxed_in": "r²SCAN", "starting_structure": "a calculated one from the Alexandria database"}, "ground_state": {"method": "r²SCAN", "program": "dft", "energy_above_hull_meV_per_atom": 27, "magnetic_order": "none"}, "notes_on_the_results": {"notes": ["At Hf, Ge1 and Ge2, a coarser mesh of k-points may change the gradient by up to a quarter, or by 0.04 × 10²¹ V/m² where it is small.", "Where the asymmetry is near 1, Vzz's sign and axis say little."]}, "run_times": {"this_property": ["r²SCAN single point with electric field gradients, 2 runs (10 atoms): 23 s (1,152 k-points) and 39 s (2,592 k-points) on 16 vCPUs (AMD EPYC)."]}}